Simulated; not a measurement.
{"formula": "KSn(C2O4)F", "space_group": "P2_1/c", "property": "band gap under pressure", "method": {"name": "r²SCAN+rVV10, from cells of slightly less and more volume with the shape and atoms relaxed, at 0 K", "program": "dft", "known_error": "In our tests of r²SCAN on nine mostly stiff crystals without moments, the gap's dE/d ln V was on average 1.0 eV from the measured one and its dE/dP 7 meV per GPa, though a soft crystal's error per GPa can be many times that."}, "notes": ["Its molecules, chains or layers are only weakly bound to one another, so the modulus, and any slope per GPa, is rough.", "The slopes leave out spin–orbit coupling, which can change them.", "The remaining notes are on the crystal's structure and ground state.", "The gap in r²SCAN+rVV10 is typically 20 to 30% too narrow, by our tests."], "caution": "Some of these results are doubtful; see the notes after them.", "values": {"gap_slope_with_pressure_meV_per_GPa": -107, "gap_slope_with_log_volume_eV": 2.09, "least_direct_gap_slope_with_log_volume_eV": null, "hydrostatic_bulk_modulus_GPa": 19.6}, "structure": {"cell": {"a": 7.683, "b": 9.52, "c": 7.6, "beta": 112.05}, "sites": [["K", "4e", 0.1159, 0.3218, 0.416], ["Sn", "4e", 0.3512, 0.6839, 0.4534], ["C", "4e", 0.256, 0.517, 0.0513], ["C", "4e", 0.2929, 0.502, 0.8649], ["O", "4e", 0.2307, 0.0873, 0.6334], ["O", "4e", 0.2572, 0.6448, 0.1071], ["O", "4e", 0.3248, 0.1139, 0.3125], ["O", "4e", 0.2877, 0.6188, 0.7782], ["F", "4e", 0.0764, 0.627, 0.3664]], "relaxed_in": "r²SCAN+rVV10", "starting_structure": "a measured one from the Crystallography Open Database"}, "ground_state": {"method": "r²SCAN+rVV10", "program": "dft", "energy_above_hull_meV_per_atom": 126, "band_gap_eV": 2.82, "band_gap_with_spin_orbit_eV": 2.82, "magnetic_order": "none"}, "notes_on_the_results": {"notes": ["With 2% less and more volume (steps of 0.02 in ln V), and the shape and atoms relaxed, the pressure changes by +0.42 and −0.37 GPa, which is a bulk modulus of 19.6 GPa. Each 1% of volume changes a by 0.51%, b by 0.22% and c by 0.23%, and the angles too.", "The r²SCAN+rVV10 gap changes by −40 meV when squeezed and by +44 meV when stretched, so dE/d ln V is 2.09 eV and dE/dP is −106.9 meV per GPa.", "The least direct gap changes by −51 meV when squeezed and by +40 meV when stretched. Those make no single slope. The squeezed side alone gives a dE/d ln V of 2.55 eV and the stretched side 2.02, and neither counts as a result.", "The remaining notes are on the crystal's structure and ground state.", "Its volume ends 7% smaller than in the measured structure from which it began. The calculation leaves out thermal and zero-point expansion."]}, "run_times": {"this_property": ["r²SCAN+rVV10 relaxation in a fixed cell, 9 runs (36 atoms, 90 k-points): from 27 s (2 steps) to 75 s (9 steps) on 16 vCPUs (AMD EPYC), summing to 6.7 min.", "r²SCAN+rVV10 single point with band energies, 3 runs (36 atoms, 20 k-points, bands at 75 k-points): 19 to 30 s each on 16 vCPUs (AMD EPYC), summing to 74 s.", "Together these used 2.1 vCPU-hours."]}}